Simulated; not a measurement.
{"film": "amorphous InGaZnO₄", "defect": "an oxygen vacancy", "method": "Plane-wave PAW DFT in VASP 6.6.1, with the potentials In_d, Ga_d_GW, Zn, O and H, at 450 eV, in a periodic amorphous cell of about 72 metal atoms, made self-consistent at the one k-point (¼, ¼, ¼). Each run begins with a rough one in PBEsol, which in a charged cell gives a BRMIX warning, as it starts from neutral atoms. Every run is a single point at a structure that r²SCAN relaxed in our DFT code, in a cell that a learned potential had quenched. A defect's structure is a minimum from a search about one site. It needn't be the lowest there, nor its charge the stable one. The cell has one defect for about 100 O, and a uniform background cancels any charge. Its O are matched to the perfect film's by the least movement, which also names any vacant site, and a distance from the defect is from the nearest of that site and its H. r²SCAN and LAK are meta-GGAs, and HSE06 is a screened hybrid. A shift is a core electron's binding energy, as XPS sees it, less its element's mean in the perfect cell. An initial-state shift has no hole, and is that of the depth of r²SCAN's 1s level, for the metals too. A shift with the hole comes from the cost in total energy of taking an electron from one atom's O 1s, In 3d, Ga 2p or Zn 2p shell and out of the cell, while the valence electrons relax, without spin, and the atoms and the other core electrons are held. That cost less the 1s level's depth is set against its mean over eight O, or two atoms of that metal, drawn at random from the perfect cell, and the difference is added to the initial-state shift. A defect's cell is aligned with the perfect one on the levels of the half of the atoms that lie furthest from the defect. The atoms described are any hydroxyl's O, the nearest metal to any H on metal and, where electrons are trapped, the nearby metal or pair of metals whose spheres gain most s electrons in r²SCAN. Beside an H, those must also match the metals that hold the electrons in our DFT code. If that leaves no O or no metal, the most changed one is added, which is that within 4 Å whose 1s level the defect moves most, up or down. In, Ga and Zn count as bonded to O within 2.65, 2.35 and 2.5 Å, and to H within 2.45, 2.2 and 2.25, and H to O within 1.3.", "film's_making": "The film is modelled by 8 cubic, periodic and stoichiometric cells of 168 atoms, with no surface and no hydrogen of their own. A learned potential cooled each from a melt, at 10 K/ps from 1,900 to 700 K, at no pressure. r²SCAN relaxed the cells to zero pressure, though a cube keeps a shear stress of about 1 GPa, and aged them: it put a vacancy (neutral, and +2) or a proton at each O, or a hydride beside each metal atom, relaxed, undid that and relaxed again, and kept any form that was over 0.04 eV lower with no O–O or metal–metal bond. A wider search can still find lower ones. A sputtered or ALD film isn't made so, and its structure may differ.", "known_errors": "An initial-state shift can have the wrong sign beside a defect: in our first 450 or so defects, r²SCAN's hole added 0.4 to 1.0 eV at a hydroxyl, and took 0.3 to 1.0 eV from a metal with trapped electrons, 0.2 ± 0.1 from a hydride's metal and 0.1 ± 0.2 from an O beside a vacancy. Beside a charged defect that was alone, with no free carriers, the shifts would be roughly 0.2 eV higher for each positive charge and lower for each negative one, which can be 100% of them, and that isn't added. The few drawn atoms leave the zero of the shifts with a hole unsure by about 0.04 eV, or 8% of a shift of 0.5 eV. In five defects' cells, a cutoff of 600 eV or four k-points moved r²SCAN's shifts by at most 0.01 eV, or 2% of their mean size. Between gases, such shifts were within about 5% of those of PySCF with all electrons, though each metal had only two or three gases. No larger cell was tried, and no second code has repeated a film.", "lab_check": "Against hydroxyls' measured O 1s shifts in eight crystalline hydroxides and oxyhydroxides, r²SCAN's were 14% (0.16 eV) off on average, mostly too small, which passes our bar of 25%. LAK's and HSE06's were 12% off. In amorphous InGaZnO₄, ZnGa₂O₄ and ZnAl₂O₄, seven separations of O 1s from a metal's line, less the same in that metal's own oxide, were 92% (0.23 eV) off in r²SCAN, which misses that bar, though the sources themselves scatter by 0.1 to 0.3 eV. The shifts of metal–metal bonds in GaSe and InSe had the right sign and were 33% too small, but are too few for a test. No shift at a vacancy or a hydride was checked.", "series": "XPS shifts: oxygen vacancies in amorphous InGaZnO₄", "cell": {"name": "cell 8, site 121", "atoms_with_no_defect": "In24 Ga24 Zn24 O96", "side_Å": 12.92, "film's_density_g/cm³": 5.84}, "charge": "+2", "metals_about_the_vacant_site_in_the_perfect_film": "GaZn2", "atoms_within_4_Å_of_the_defect_or_described_below,_by_their_numbers_in_this_cell,_xyz_in_Å": "the vacant site: 0.00 0.00 0.00; Zn 63: -1.10 -0.80 -1.68; O 139: 2.38 0.36 -0.66; Ga 27: 2.24 0.02 1.11; O 75: -2.11 0.90 -1.20; O 84: -1.53 -2.17 -0.31; Zn 70: -1.88 1.99 0.42; O 94: 1.42 1.54 1.87; O 121: 0.61 -1.43 -2.45; O 85: 1.89 -1.64 1.65; Ga 29: 2.08 -0.47 -2.31; O 95: -3.17 0.10 1.07; O 73: -1.57 1.93 2.36; Ga 25: -2.93 -1.68 0.73; Zn 66: 0.10 1.22 3.28; O 97: -0.73 1.21 -3.62; Zn 57: 1.10 -1.69 3.39; Ga 44: 3.08 2.02 -1.43; O 76: 1.73 3.26 -1.47; O 123: -1.16 3.80 0.17", "about_this_form": ["A wider search in r²SCAN has since found a lower form at this site and charge."], "atoms": [{"line": "O 1s of atom 75", "is": "the most changed O within 4 Å", "neighbours_(and_how_many_O_each_metal_has)": "Zn at 1.96 Å (4 O), Zn at 2.03 Å (4 O), In at 2.19 Å (6 O), In at 2.23 Å (6 O)", "from_the_defect_Å": 2.58, "in_the_perfect_film": "Zn at 1.96 Å (4 O), In at 2.10 Å (6 O), In at 2.11 Å (6 O), Zn at 2.25 Å (5 O)", "moved_from_there_Å": 0.23, "initial-state_shift_in_r²SCAN_eV": 0.15, "of_which_the_change_from_the_perfect_film_eV": 0.67, "shift_with_the_hole_eV": {"r²SCAN": -0.14, "LAK": -0.14, "HSE06": -0.15}}, {"line": "Zn 2p of atom 70", "is": "the most changed metal within 4 Å", "neighbours": "O at 1.96, 1.97, 1.97 and 2.38 Å; nearest metal In at 3.04 Å", "from_the_defect_Å": 2.77, "in_the_perfect_film": "O at 1.92, 1.96, 1.97 and 2.10 Å; nearest metal Zn at 2.95 Å", "moved_from_there_Å": 0.93, "initial-state_shift_in_r²SCAN_eV": 0.51, "of_which_the_change_from_the_perfect_film_eV": 0.8, "shift_with_the_hole_eV": {"r²SCAN": 0.56, "LAK": 0.59, "HSE06": 0.61}}], "other_atoms_within_4_Å": {"columns": "the atom (and its neighbours), its distance from the defect in Å, its initial-state shift in r²SCAN, and the change in that from the perfect film, in eV", "rows": ["Zn 63 (4 O, was 5 O) 2.16 -0.18 0.42", "O 139 (Ga3) 2.50 0.39 0.10", "Ga 27 (4 O) 2.50 0.24 0.56", "O 84 (InGaZn) 2.67 -0.05 0.30", "O 94 (InGaZn) 2.81 0.57 0.35", "O 121 (GaZn2, was InGaZn2) 2.90 -0.23 -0.30", "O 85 (GaZn2, was InGaZn2) 3.00 -0.11 -0.12", "Ga 29 (4 O) 3.15 -0.01 -0.26", "O 95 (InGaZn2) 3.35 -0.14 0.08", "O 73 (GaZn3) 3.43 0.56 0.21", "Ga 25 (4 O) 3.46 -0.09 0.11", "Zn 66 (4 O) 3.51 0.42 0.53", "O 97 (In2Ga) 3.89 -0.37 0.16", "Zn 57 (4 O) 3.94 -0.14 -0.08", "Ga 44 (5 O) 3.95 0.32 0.12", "O 76 (In3Ga, was In2Ga) 3.98 0.24 0.31", "O 123 (InGaZn, was InGa2) 3.98 -0.16 0.00"]}, "initial-state_shifts_in_r²SCAN_of_the_cell's_95_O": {"mean_change_from_the_perfect_film_of_the_11_within_4_Å_eV": 0.16, "greatest_eV": {"here": 0.99, "at_the_same_sites_in_the_perfect_film": 0.99}, "number_over_+0.8_eV": {"here": 2, "at_the_same_sites_in_the_perfect_film": 1}}, "rough_addition_to_the_shifts_beside_the_defect_if_it_were_alone,_with_no_background_or_free_carriers,_as_a_point_charge_in_the_film's_calculated_static_permittivity_eV": 0.4, "mean_seconds_for_one_hole_on_16_vCPUs,_with_the_last_two_starting_from_r²SCAN's_orbitals": {"the start in PBEsol": 308, "r²SCAN": 548, "LAK": 642, "HSE06": 3046}, "run_times": ["r²SCAN ground state, with core levels and field gradients, in VASP, 2 runs (167 to 168 atoms): 492 to 637 s each on 16 vCPUs (AMD EPYC).", "single points with a core hole in r²SCAN, then LAK, then HSE06, in VASP, 2 runs (167 atoms): 4,500 to 4,591 s each on 16 vCPUs (AMD EPYC, Intel Xeon).", "LAK ground state, with core levels and field gradients, in VASP (167 atoms): 1,035 s on 16 vCPUs (AMD EPYC).", "HSE06 ground state, with core levels and field gradients, in VASP (167 atoms): 4,118 s on 16 vCPUs (AMD EPYC)."]}